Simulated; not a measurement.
{"formula": "Nb6Mo5Ga", "space_group": "Immm", "property": "optical response and colour of a metal", "method": {"name": "r²SCAN", "program": "dft", "known_error": "In our tests on 21 metals, its reflectance near 633 nm missed the measured one by 4 percentage points in the median, but by 19 to 28 in copper, TiN and AuAl₂, and in an earlier test by 38 in VN."}, "notes": ["The spectrum is that of independent particles, without local fields or spin–orbit coupling. The free electrons' damping isn't calculated, but taken as 0.1 eV. The transitions between bands are smeared by 0.1 eV, and their lifetimes, which would smooth peaks and dips, are left out.", "A reflectance is a flat surface's at normal incidence, and the colour is that of its mirror reflection in daylight. They and ε are means over polarisations. The film is free-standing and has that mean ε, and the sunlight is AM1.5G. The sphere is far smaller than the wavelength, and a value for a range is a mean over photon energy.", "The lowest plasmon is taken as the first energy at which ε₁ rises through zero with an ε₂ under 2, or under 5 if that zero is sharp. The strongest peak of energy loss can lie far higher. Over 8 eV ε₁ often grazes zero, so the plasmon can be many eV wide, and another zero could have counted. Its energy hasn't been tested against measurement."], "values": {"unscreened_plasma_energy_of_free_electrons_eV": 4.47, "least_unscreened_plasma_energy_over_polarisations_eV": 4.18, "polarisation_of_plasmon_and_onset": "along b", "lowest_plasmon_eV": 11.48, "interband_onset_eV": null, "reflectance_percent": {"450 nm": 56, "550 nm": 60, "633 nm": 63, "650 nm": 63}, "permittivity_at_633_nm": {"ε1": -3.2, "ε2": 33}, "interband_ε2": {"0.5 eV": 84, "0.75 eV": 76, "1 eV": 60, "1.25 eV": 47, "1.5 eV": 44, "2 eV": 32, "3 eV": 22, "5 eV": 16}, "plasmonic_quality_−ε1/ε2_at_633_nm": 0.1, "colour_CIELAB": {"L*": 82, "a*": 1, "b*": 4, "C*": 4}, "sunlight_absorbed_by_an_opaque_piece_percent": 35, "daylight_through_a_10_nm_film_percent": 15, "width_of_hyperbolic_range_eV": 0.0, "absorption_of_a_small_sphere_in_water_um2_per_um3": {"400 to 700 nm": 10, "700 to 1350 nm": 3.1}, "mean_interband_ε2_from_800_to_2500_nm": 61}, "structure": {"cell": {"a": 4.524, "b": 6.472, "c": 13.676}, "sites": [["Nb", "4g", 0, 0.2413, 0], ["Nb", "8l", 0, 0.253, 0.3317], ["Mo", "2b", 0, 0.5, 0.5], ["Mo", "4i", 0, 0, 0.1685], ["Mo", "4j", 0.5, 0, 0.3397], ["Ga", "2c", 0.5, 0.5, 0]], "relaxed_in": "r²SCAN", "starting_structure": "a calculated one from the Alexandria database"}, "ground_state": {"method": "r²SCAN", "program": "dft", "energy_above_hull_meV_per_atom": 41, "magnetic_order": "none"}, "notes_on_the_results": {"notes": ["The free electrons' plasma energy is 4.47 eV (4.2 along a, 4.7 along b and 4.6 along c). The plasmon is given for light polarised along b, where the crystal conducts best. That polarisation's ε₁ first rises through zero at 1.04 eV, but with an ε₂ of 51 that is too damped to count as a plasmon. The lowest zero that is sharp, or has little loss, is the plasmon at 11.48 eV.", "For light polarised along b, the ε₂ of the transitions between bands is already over 1 at 0.3 eV, the lowest energy that is looked at, so no onset is given. A clear window, in which it stays under 1 just above the plasmon, is looked for only where the plasmon lies under 5 eV.", "The absorption of a small sphere of it in water has no strong, clear peak between 0.5 and 5 eV, but rises to 31 μm² per μm³ by 5 eV. The sphere's plasmon needs ε₁ near −3.5 and a small ε₂.", "From 2.54 eV to 3.32 eV, ε₁ is negative for one polarisation and positive for another, and that is the widest of several such stretches. But to count as hyperbolic it has to be larger in size than ε₂ in both, and no such range is 0.05 eV wide. Within that stretch it comes nearest at 2.76 eV, where ε is −1.4 + 23i along a, −0.95 + 23i along b and 1.1 + 23i along c."]}, "run_times": {"this_property": ["r²SCAN single point with independent-particle optics (12 atoms, 320 k-points, 160-point k-mesh for the optics, 197 bands, k·p interpolation between the k-points): 3.4 min on 4 vCPUs (AMD EPYC)."]}}